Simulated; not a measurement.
{"formula": "Fe2CoSi", "space_group": "F-43m", "property": "a calculation that gave no result", "of": "relaxed structure and ground state", "method": {"name": "r²SCAN", "program": "ABINIT 10.8.3", "in_general": "The crystal is relaxed with density functional theory in ABINIT, a plane-wave PAW code, using r²SCAN, a meta-GGA functional, with spin. DFT starts from a learned potential's guess (PET-MAD or PET-OMat) where that lies near the starting structure, and from the starting structure too where the guess goes far. A few collinear magnetic orders are tried wherever a moment survives, and the relaxation keeps the starting symmetry unless such an order lowers it. All this is at 0 K, for perfectly ordered crystals, without zero-point energy, spin–orbit coupling, a Hubbard U or long-range dispersion forces. ABINIT's PAW files are the JTH set, which was made with PBE."}, "notes": ["Its times may leave out other runs that it had begun."], "structure": {"relaxed_in": null, "starting_structure": "a calculated one from the Materials Project", "before_relaxation": {"space_group": "F-43m", "cell": {"a": 5.559}, "sites": [["Fe", "4a", 0, 0, 0], ["Fe", "4c", 0.25, 0.25, 0.25], ["Co", "4b", 0.5, 0.5, 0.5], ["Si", "4d", 0.75, 0.75, 0.75]]}}, "notes_on_the_results": {"notes": ["The electrons did not reach self-consistency."]}, "run_times": {"this_calculation": ["The learned potential PET-OMat, first guess at the structure, which DFT may not use (4 atoms): 11 s on 4 vCPUs (AMD EPYC).", "ABINIT, r²SCAN single point (4 atoms, 5×5×5 k-mesh, spin-polarised, light settings): 2.6 min on 16 vCPUs (AMD EPYC).", "The learned potential PET-OMat, finite-difference Hessian to precondition DFT's relaxation (4 atoms): 10 s on 4 vCPUs (AMD EPYC).", "ABINIT, r²SCAN relaxation, with its SCF unconverged, 2 runs (4 atoms, 432 k-points, spin-polarised): 23 to 27 min each on 16 vCPUs (AMD EPYC).", "ABINIT, check of an input that wasn't run, unfinished: 2 s on 16 vCPUs (AMD EPYC).", "Together these used 14 vCPU-hours."]}}